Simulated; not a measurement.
{"formula": "TaP2O7", "space_group": "P2_1", "property": "band gap and magnetic moments under pressure", "method": {"name": "r²SCAN, from cells of slightly less and more volume with the shape and atoms relaxed, at 0 K", "program": "dft", "known_error": "In our tests of r²SCAN on nine mostly stiff crystals without moments, the gap's dE/d ln V was on average 1.0 eV from the measured one and its dE/dP 7 meV per GPa, though a soft crystal's error per GPa can be many times that, and those tests say nothing of a magnet's slopes."}, "notes": ["The slopes leave out spin–orbit coupling, which can change them.", "The remaining notes are on the crystal's structure and ground state.", "The magnetic orders were compared without spin–orbit coupling, which is strong on Ta, and can change which is lowest.", "r²SCAN can choose the wrong magnetic order, or give one to a crystal that really has none."], "caution": "The crystal's structure or ground state is in some doubt; see the notes after the results.", "structure": {"cell": {"a": 5.015, "b": 8.403, "c": 6.95, "beta": 106.92}, "sites": [["Ta", "2a", 0.2093, 0, 0.2261], ["P", "2a", 0.235, 0.7297, 0.5998], ["P", "2a", 0.3945, 0.3167, 0.0134], ["O", "2a", 0.0062, 0.1692, 0.3267], ["O", "2a", 0.1266, 0.8262, 0.4106], ["O", "2a", 0.1648, 0.4391, 0.9754], ["O", "2a", 0.2894, 0.148, 0.0128], ["O", "2a", 0.4072, 0.8536, 0.7651], ["O", "2a", 0.4246, 0.8357, 0.1282], ["O", "2a", 0.4258, 0.5941, 0.5822]], "relaxed_in": "r²SCAN", "starting_structure": "a guess, made by putting other elements into another crystal's structure, and relaxing or resizing it with learned potentials"}, "values": {"gap_slope_with_pressure_meV_per_GPa": 37.4, "gap_slope_with_log_volume_eV": -1.83, "least_direct_gap_slope_with_log_volume_eV": -1.83, "log_moment_slope_with_log_volume": -0.02, "hydrostatic_bulk_modulus_GPa": 49.1}, "ground_state": {"method": "r²SCAN", "program": "dft", "energy_above_hull_meV_per_atom": 72, "band_gap_eV": 0.57, "band_gap_with_spin_orbit_eV": 0.56, "magnetic_order": "ferromagnetic", "kind_of_order_is_decided_in_this_method": false}, "notes_on_the_results": {"notes": ["With 2% less and more volume (steps of 0.02 in ln V), and the shape and atoms relaxed, in the same magnetic order, the pressure changes by +0.91 and −1.05 GPa, which is a bulk modulus of 49.1 GPa. Each 1% of volume changes a by 0.19%, b by 0.36% and c by 0.14%, and the angles too.", "The r²SCAN gap changes by +39 meV when squeezed and by −34 meV when stretched, so dE/d ln V is −1.83 eV and dE/dP is 37.4 meV per GPa.", "The gap stays direct, so the least direct gap has nearly the same slope.", "The integral of the spin density's size, which is 0.11 μB per atom, changes by −0.01% when squeezed and by −0.07% when stretched, so d ln m/d ln V is −0.02. The net moment doesn't change.", "The remaining notes are on the crystal's structure and ground state.", "The magnetic order is undecided, since the lowest states are too close to rank with confidence.", "The gap depends on the order: in r²SCAN and on the same k-points, another state, with opposed spins and no net moment, has a gap that is 0.13 eV wider.", "Without a U, the gap in r²SCAN of a compound with moments on an open d shell can be several times too narrow."]}, "run_times": {"this_property": ["r²SCAN relaxation in a fixed cell, 9 runs (20 atoms, 144 k-points, spin-polarised): from 30 s (1 step) to 2.3 min (7 steps) on 16 vCPUs (AMD EPYC), summing to 13 min.", "r²SCAN single point with band energies, 3 runs (20 atoms, 144 k-points, bands at 63 k-points, spin-polarised): 37 to 47 s each on 16 vCPUs (AMD EPYC), summing to 2.1 min.", "Together these used 3.9 vCPU-hours."]}}